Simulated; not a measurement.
{"film": "amorphous In–Ga–Zn oxide (In:Ga:Zn = 10:1:1)", "defect": "one added H", "method": "Plane-wave PAW DFT in VASP 6.6.1, with the potentials In_d, Ga_d_GW, Zn, O and H, at 450 eV, in a periodic amorphous cell of about 72 metal atoms, made self-consistent at the one k-point (¼, ¼, ¼). Each run begins with a rough one in PBEsol, which in a charged cell gives a BRMIX warning, as it starts from neutral atoms. Every run is a single point at a structure that r²SCAN relaxed in our DFT code, in a cell that a learned potential had quenched. A defect's structure is a minimum from a search about one site. It needn't be the lowest there, nor its charge the stable one. The cell has one defect for about 100 O, and a uniform background cancels any charge. Its O are matched to the perfect film's by the least movement, which also names any vacant site, and a distance from the defect is from the nearest of that site and its H. The O K edge is the absorption of X-rays by one O's 1s electron, in the dipole approximation, as the mean of three polarisations. The cell is made self-consistent, without spin, with a whole 1s electron or half of one taken from that O and from the cell, in the meta-GGA r²SCAN or LAK. With that density held, the empty levels are found at four special k-points. A line's energy is its level, plus the cost in total energy of the whole hole in the same functional, plus one constant for each method, which puts crystalline ZnO's highest peak at 537.6 eV, the median of seven published spectra, which span 1.1 eV. Lines are Gaussians, 1 eV wide at half height, and there are no vibrations or excitations of a second electron. Everything is for 528 to 548 eV. The edge is where the cross-section first reaches 0.25 Mb, the mean energy is weighted by it, and a peak is a maximum that stands out by 3% of the highest. An initial-state shift is the depth of r²SCAN's 1s level with no hole, less the mean in the perfect cell. For that, the levels of the half of the atoms that lie furthest from the defect are aligned with the perfect cell's. The O is the hydroxyl's, or at a vacancy the one within 4 Å whose level the vacancy changes most, up or down. It's compared with the O at the same site of the perfect film. A film's spectrum would be the mean over all its O. The initial-state shifts aren't corrected for the charged defect's periodic images or background. In, Ga and Zn count as bonded to O within 2.65, 2.35 and 2.5 Å, and to H within 2.45, 2.2 and 2.25, and H to O within 1.3.", "film's_making": "The film is modelled by 7 cubic, periodic and stoichiometric cells of 177 atoms, with no surface and no hydrogen of their own. A learned potential cooled each from a melt, at 30 K/ps from 1,900 to 700 K, at no pressure. Most compositions were cooled more slowly, but those like this one then tend to crystallise. 1 more of this film's cells was dropped for beginning to crystallise. r²SCAN relaxed the cells to zero pressure, though a cube keeps a shear stress of about 1 GPa, and aged them: it put a vacancy (neutral, and +2) or a proton at each O, or a hydride beside each metal atom, relaxed, undid that and relaxed again, and kept any form that was over 0.04 eV lower with no O–O or metal–metal bond. A wider search can still find lower ones. A sputtered or ALD film isn't made so, and its structure may differ.", "known_errors": "At three sites in r²SCAN with a whole hole, a 3×3×3 mesh in place of the four k-points changed the cross-section by 1% on average, and moved the edge and peaks by at most 0.1 eV, though a faint peak can come or go. No larger cell was tried, and no second code has repeated a spectrum.", "lab_check": "Six measured peaks of crystalline β-Ga₂O₃, In₂O₃ and Mg(OH)₂ were compared with our nearest ones. On the scale that we had fixed beforehand, from the highest peaks of ZnO and MgO, r²SCAN's with a whole hole were 1.0 eV off on average, or 30% of the peaks' spacing, which misses our bar of 15%. That matched different peaks of MgO, so after seeing the spectra we set the scale here on ZnO alone. On it the miss is 0.5 eV (15%) with a whole hole in either functional, which is no fresh test. Half a hole does as well on the oxides, but gives no separate first peak in the hydroxide. The heights weren't checked, and we found no measured spectrum of a film like these or of a defect.", "series": "O K edges: added H atoms in amorphous In–Ga–Zn oxide (In:Ga:Zn = 10:1:1)", "cell": {"name": "cell 5, site 95", "atoms_with_no_defect": "In60 Ga6 Zn6 O105", "side_Å": 13.35, "film's_density_g/cm³": 6.57}, "charge": "+1", "hydrogen_is": "a hydroxyl", "atoms_within_4_Å_of_the_defect_or_described_below,_by_their_numbers_in_this_cell,_xyz_in_Å": "H 177: 0.00 0.00 0.00; O 171: -0.51 -0.16 -0.83; O 105: 1.24 0.86 1.14; O 98: -0.97 -0.64 2.36; In 25: 0.81 -0.77 -2.58; In 57: -1.41 1.59 -1.95; O 72: 1.99 -2.03 0.65; In 58: 1.97 2.12 -0.40; In 35: -2.07 -1.74 -1.20; O 95: 2.49 0.23 -1.65; In 30: -0.12 1.21 2.74; O 91: 0.22 2.71 -1.38; O 170: -0.76 -2.97 0.09; In 31: 0.24 -2.52 1.82; In 50: 3.01 -0.28 1.31; O 151: -0.41 0.56 -3.50; O 109: -2.92 0.02 -2.08; O 120: -0.72 -2.42 -2.71; O 79: -1.45 2.71 2.09; In 43: -3.02 -1.13 2.05; O 149: 1.84 -2.62 -2.35", "about_this_form": ["A wider search in r²SCAN has since found a lower form at this site and charge.", "The film doesn't go back once this defect is undone, so its changes include a lasting rearrangement."], "O": "atom 171", "is": "a hydroxyl's O", "neighbours_(and_how_many_O_each_metal_has)": "In at 2.25 Å (6 O), In at 2.27 Å (6 O), In at 2.28 Å (6 O); H at 0.983 Å", "from_the_defect_Å": 0.98, "in_the_perfect_film": "In at 2.11 Å (5 O), In at 2.20 Å (6 O), In at 2.24 Å (6 O), In at 2.27 Å (6 O)", "moved_from_there_Å": 0.17, "initial-state_shift_in_r²SCAN_eV": 0.51, "of_which_the_change_from_the_perfect_film_eV": 0.7, "absorption_in_the_perfect_film": {"cross-section_in_Mb_at_every_0.5_eV_from_528_eV": {"r²SCAN, whole hole": "0.00 0.00 0.00 0.00 0.01 0.03 0.07 0.18 0.37 0.67 1.00 1.10 0.84 0.65 0.66 0.65 0.64 0.77 0.83 0.83 0.82 0.73 0.62 0.54 0.51 0.49 0.44 0.42 0.43 0.42 0.38 0.33 0.31 0.32 0.33 0.30 0.28 0.30 0.32 0.32 0.33", "r²SCAN, half a hole": "0.00 0.00 0.00 0.01 0.03 0.06 0.12 0.23 0.39 0.65 0.98 1.06 0.89 0.77 0.77 0.73 0.75 0.85 0.94 1.02 1.00 0.92 0.81 0.72 0.68 0.62 0.57 0.58 0.57 0.51 0.44 0.39 0.40 0.40 0.36 0.33 0.34 0.36 0.35 0.35 0.36", "LAK, whole hole": "0.00 0.00 0.00 0.00 0.01 0.03 0.08 0.18 0.37 0.66 0.99 1.07 0.82 0.66 0.69 0.65 0.60 0.72 0.77 0.76 0.76 0.70 0.61 0.52 0.48 0.48 0.44 0.42 0.44 0.43 0.38 0.34 0.31 0.33 0.33 0.30 0.27 0.29 0.31 0.32 0.32"}, "peaks_in_eV_(and_Mb)": {"r²SCAN, whole hole": "533.3 (1.12), 535.2 (0.68), 537.0 (0.83)", "r²SCAN, half a hole": "533.3 (1.08), 537.6 (1.02)", "LAK, whole hole": "533.3 (1.09), 535.1 (0.69), 536.9 (0.77)"}, "edge_eV": {"r²SCAN, whole hole": 531.73, "r²SCAN, half a hole": 531.58, "LAK, whole hole": 531.71}, "mean_energy_eV": {"r²SCAN, whole hole": 538.25, "r²SCAN, half a hole": 538.42, "LAK, whole hole": 538.26}}, "absorption_with_the_defect": {"cross-section_in_Mb_at_every_0.5_eV_from_528_eV": {"r²SCAN, whole hole": "0.00 0.00 0.00 0.00 0.00 0.00 0.00 0.01 0.02 0.06 0.14 0.30 0.54 0.78 0.82 0.71 0.73 0.89 1.05 1.12 1.16 1.04 0.93 0.95 0.87 0.74 0.63 0.56 0.49 0.45 0.49 0.51 0.45 0.42 0.41 0.35 0.33 0.34 0.31 0.29 0.31", "r²SCAN, half a hole": "0.00 0.00 0.00 0.00 0.00 0.00 0.01 0.02 0.05 0.09 0.18 0.31 0.51 0.75 0.79 0.66 0.53 0.53 0.60 0.73 0.94 1.10 1.17 1.19 1.18 1.12 1.02 0.87 0.70 0.69 0.75 0.67 0.58 0.56 0.50 0.44 0.42 0.40 0.36 0.36 0.40", "LAK, whole hole": "0.00 0.00 0.00 0.00 0.00 0.00 0.00 0.01 0.02 0.05 0.12 0.26 0.49 0.76 0.89 0.80 0.79 0.95 1.09 1.08 1.05 0.93 0.82 0.88 0.86 0.73 0.61 0.55 0.51 0.45 0.46 0.52 0.48 0.43 0.43 0.37 0.34 0.33 0.31 0.28 0.30"}, "peaks_in_eV_(and_Mb)": {"r²SCAN, whole hole": "534.8 (0.84), 537.9 (1.17), 543.4 (0.52)", "r²SCAN, half a hole": "534.8 (0.80), 539.4 (1.19), 543.0 (0.75)", "LAK, whole hole": "534.9 (0.89), 537.1 (1.10), 539.7 (0.90), 543.6 (0.52)"}, "edge_eV": {"r²SCAN, whole hole": 533.37, "r²SCAN, half a hole": 533.3, "LAK, whole hole": 533.46}, "mean_energy_eV": {"r²SCAN, whole hole": 539.42, "r²SCAN, half a hole": 540.04, "LAK, whole hole": 539.43}}, "change_from_the_perfect_film_eV": {"edge": {"r²SCAN, whole hole": 1.64, "r²SCAN, half a hole": 1.72, "LAK, whole hole": 1.75}, "mean energy": {"r²SCAN, whole hole": 1.17, "r²SCAN, half a hole": 1.62, "LAK, whole hole": 1.18}}, "run_times": ["r²SCAN ground state, with core levels and field gradients, in VASP, 2 runs (177 to 178 atoms): 691 to 831 s each on 16 vCPUs (AMD EPYC).", "r²SCAN single point with a core hole, and its absorption at that density, in VASP, 2 runs (177 to 178 atoms): 2,780 to 5,085 s each on 16 vCPUs (AMD EPYC, Intel Xeon).", "r²SCAN single point with half a core hole, and its absorption at that density, in VASP, 2 runs (177 to 178 atoms): 2,281 to 2,612 s each on 16 vCPUs (AMD EPYC, Intel Xeon).", "LAK single point with a core hole, and its absorption at that density, in VASP, 2 runs (177 to 178 atoms): 3,269 to 3,637 s each on 16 vCPUs (AMD EPYC).", "LAK ground state, with core levels and field gradients, in VASP, 2 runs (177 to 178 atoms): 804 to 963 s each on 16 vCPUs (AMD EPYC, Intel Xeon)."]}